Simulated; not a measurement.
{"formula": "TlAgHgF6", "space_group": "P4_2nm", "property": "optical response and colour of a metal", "method": {"name": "r²SCAN", "program": "dft", "known_error": "In our tests on 21 metals, its reflectance near 633 nm missed the measured one by 4 percentage points in the median, but by 19 to 28 in copper, TiN and AuAl₂, and in an earlier test by 38 in VN."}, "notes": ["The spectrum is that of independent particles, without local fields or spin–orbit coupling. The free electrons' damping isn't calculated, but taken as 0.1 eV. The transitions between bands are smeared by 0.1 eV, and their lifetimes, which would smooth peaks and dips, are left out.", "A reflectance is a flat surface's at normal incidence, and the colour is that of its mirror reflection in daylight. They and ε are means over polarisations. The film is free-standing and has that mean ε, and the sunlight is AM1.5G. The sphere is far smaller than the wavelength, and a value for a range is a mean over photon energy.", "The remaining notes are on the crystal's structure and ground state.", "r²SCAN puts Cu's and Ag's filled d levels too high, so such a compound's gap is typically 1 to 2 eV too narrow, and can close."], "caution": "Some of these results are doubtful; see the notes after them.", "values": {"unscreened_plasma_energy_of_free_electrons_eV": null, "polarisation_of_plasmon_and_onset": "none, as they are those of the mean ε", "lowest_plasmon_eV": null, "interband_onset_eV": 3.31, "reflectance_percent": {"450 nm": 8, "550 nm": 8, "633 nm": 9, "650 nm": 9}, "permittivity_at_633_nm": {"ε1": 3.3, "ε2": 0.87}, "interband_ε2": {"0.5 eV": 0.72, "0.75 eV": 0.66, "1 eV": 0.62, "1.25 eV": 0.61, "1.5 eV": 0.63, "2 eV": 0.92, "3 eV": 0.67, "5 eV": 1.3}, "colour_CIELAB": {"L*": 35, "a*": 4, "b*": 0, "C*": 4}, "sunlight_absorbed_by_an_opaque_piece_percent": 91, "daylight_through_a_10_nm_film_percent": 90, "width_of_hyperbolic_range_eV": 0.0, "absorption_of_a_small_sphere_in_water_um2_per_um3": {"400 to 700 nm": 4.0, "700 to 1350 nm": 2.0}, "mean_interband_ε2_from_800_to_2500_nm": 0.64}, "structure": {"cell": {"a": 5.234, "c": 10.916}, "sites": [["Tl", "2a", 0, 0, 0], ["Ag", "2a", 0, 0, 0.3339], ["Hg", "2a", 0, 0, 0.6684], ["F", "4c", 0.1846, 0.1846, 0.8427], ["F", "4c", 0.1956, 0.1956, 0.1512], ["F", "4c", 0.2079, 0.2079, 0.5078]], "relaxed_in": "r²SCAN", "starting_structure": "a calculated one from the Alexandria database"}, "ground_state": {"method": "r²SCAN", "program": "dft", "energy_above_hull_meV_per_atom": 41, "magnetic_order": "none"}, "notes_on_the_results": {"notes": ["In this method it is a semimetal, whose few free carriers depend on how the Fermi level is smeared. Their plasma energy comes out about 0.5 eV, which is too rough to count as a value, and the plasmon gets none either.", "Up to 8 eV, the mean ε₂ of the transitions between bands has 5 peaks, of which the lowest in energy and the most prominent are 0.98 at 2.1 eV, 1.6 at 4.2 eV, 1.5 at 5.4 eV and 1.6 at 6.4 eV. It first reaches 1 at 3.31 eV.", "Between 0.5 and 5 eV, a small sphere of it in water absorbs with its most prominent peak at 2.16 eV, where its cross-section for each volume is 5.0 μm² per μm³ and ε is 2.9 + 1.1i for the polarisation that absorbs most. By 5 eV that cross-section has risen further, to 17. The sphere's plasmon needs ε₁ near −3.5 and a small ε₂.", "The remaining notes are on the crystal's structure and ground state.", "Spin–orbit coupling takes the ground state's density of states at the Fermi level from 0.08 to 0.11 per eV per atom."]}, "run_times": {"this_property": ["r²SCAN single point with independent-particle optics (18 atoms, 196 k-points, 98-point k-mesh for the optics, 184 bands, k·p interpolation between the k-points): 2.2 min on 4 vCPUs (Intel Xeon)."]}}